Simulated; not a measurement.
{"series": "In in place of Ga at the dislocations of GaN", "what_changes": "the dislocation", "about": "These values are gathered from the members' own records, and the series may have further members that aren't given here. A pair of members is compared in the methods that have both. The methods disagree on it if two put it in opposite orders, each by more than any stated margin, and it's otherwise too close to tell if one is within that margin. Signs are counted likewise. A percentage is null where the mean size is within the margin. Agreement between methods doesn't show that they're right.", "quantities": [{"quantity": "the binding energy at the best place found, with the Fermi level at mid-gap unless a note says otherwise, in eV (positive for attraction)", "methods_and_checks": ["Plane-wave PAW DFT, on periodic arrays of dislocations 1 to 4 nm apart. r²SCAN relaxed the structures, and the other methods are single points. This kind of calculation missed its small check against measurements. In Si, r²SCAN binds neutral O 44% and neutral B 90% more strongly than measured, and neutral Au 53% more weakly, though measurements average over sites. A weaker check of sites, mostly against images of nitride alloys, passed with 9 of 10: in eight cases in GaN, AlN and diamond (four from one experiment) r²SCAN puts the solute on the observed side of the core, as its size alone would, and in GaN it picks the dislocation that gathers more Al, but not the one that gathers more Mg. Binding energies in other hosts, and the charge levels, are unchecked."], "members": [{"member": "perfect basal screw dislocation (shuffle set)", "r²SCAN": 0.81, "HSE06": 0.78, "dielectric-dependent r²SCAN hybrid": 0.82}, {"member": "threading edge (a-type) dislocation (5/7 ring)", "note": "Its Fermi level is 51% of the way up the gap. Its record lists doubts.", "r²SCAN": 0.97, "HSE06": 0.95, "dielectric-dependent r²SCAN hybrid": 1.0}, {"member": "threading edge (a-type) dislocation (8 ring)", "note": "Its record lists doubts.", "r²SCAN": 1.37, "HSE06": 1.33, "dielectric-dependent r²SCAN hybrid": 1.41}, {"member": "threading screw (c-type) dislocation", "r²SCAN": 0.68, "HSE06": 0.65, "dielectric-dependent r²SCAN hybrid": 0.68}, {"member": "threading mixed (a+c) dislocation", "note": "Its record lists doubts.", "r²SCAN": 1.13, "HSE06": 1.1, "dielectric-dependent r²SCAN hybrid": 1.18}], "agreement": {"margin": 0.03, "all methods": {"on_each_member's_sign": {"agree": 5, "disagree": 0}, "on_each_pair's_order": {"agree": 10, "disagree": 0}}, "HSE06 against r²SCAN": {"on_each_member's_sign": {"agree": 5, "disagree": 0}, "on_each_pair's_order": {"agree": 10, "disagree": 0}, "mean_difference": -0.03, "mean_absolute_difference_as_percent_of_the_mean_size": 3.0, "mean_absolute_difference_in_changes_between_members_as_percent_of_their_mean_size": 2.4}, "dielectric-dependent r²SCAN hybrid against r²SCAN": {"on_each_member's_sign": {"agree": 5, "disagree": 0}, "on_each_pair's_order": {"agree": 10, "disagree": 0}, "mean_difference": 0.026, "mean_absolute_difference_as_percent_of_the_mean_size": 2.6, "mean_absolute_difference_in_changes_between_members_as_percent_of_their_mean_size": 7.6}}}]}